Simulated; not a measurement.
{"formula": "Y2TeS2", "space_group": "P-3m1", "property": "Bader charges", "method": {"name": "r²SCAN+rVV10, with Bader's analysis of the density", "program": "our DFT code", "known_error": "In our tests on over 100 crystals, our DFT code's and VASP's mean charges of an element differed by 0.01 e in the median, and by about 0.3 e at most, in perchlorates, where our DFT code's match a calculation with all the electrons."}, "notes": ["A Bader charge is not an oxidation state: in a salt it's usually smaller, and in an alloy it also counts how the atoms share the space.", "Our own script averages the atoms' charges, and gives any maximum of the density on a bond between two like atoms of a non-metal or metalloid to those atoms.", "The values leave out spin–orbit coupling.", "The remaining notes are on the crystal's structure and ground state.", "The gap in r²SCAN+rVV10 is typically 20 to 30% too narrow, by our tests."], "structure": {"cell": {"a": 4.461, "c": 7.632}, "sites": [["Y", "2d", "1/3", "2/3", 0.2679], ["Te", "1a", 0, 0, 0], ["S", "2d", "1/3", "2/3", 0.6344]], "relaxed_in": "r²SCAN+rVV10", "starting_structure": "a calculated one from the Open Quantum Materials Database"}, "values": {"mean_charges_e": {"Y": 1.99, "Te": -1.31, "S": -1.34}, "mean_basin_volumes_Å3": {"Y": 15.4, "Te": 43.1, "S": 28.8}}, "ground_state": {"method": "r²SCAN+rVV10", "program": "our DFT code", "energy_above_hull_meV_per_atom": 17, "magnetic_order": "none"}, "run_times": {"this_property": ["Our DFT code, r²SCAN+rVV10 single point with Bader charges (5 atoms, 375 k-points): 8 s on 4 vCPUs (AMD EPYC)."]}}